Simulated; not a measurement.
{"formula": "Sc4Ru5Al", "space_group": "P4/mmm", "property": "electric field gradients and quadrupole couplings", "method": {"name": "r²SCAN", "program": "dft", "known_error": "In our tests on 74 crystals, none a known magnet or with a U, 83 quadrupole couplings lay typically 10% from the measured ones, but small ones can be far off, and in four salts with nearly degenerate d orbitals Fe's Mössbauer splittings were mostly 1.6 to 3 times too large."}, "notes": ["The gradients are for atoms at rest. Vzz is the tensor's principal value of largest size. A coupling is the size of eQVzz/h, for the isotope's tabulated quadrupole moment Q (Stone, IAEA, INDC(NDS)-0833, 2021). A site's number counts its element's sites in the structure's order.", "The gradients are those of the magnetic state, whose order, uneven filling of the orbitals or slight distortion can give a site a gradient or an asymmetry that the structure's symmetry forbids. Where it makes a site's atoms differ, the largest is given. An NQR line leaves out the hyperfine field of that order, which would split it."], "caution": "The crystal's structure or ground state is in some doubt; see the notes after the results.", "values": {"sites": {"Sc1": {"Vzz_1e21_V_per_m2": -0.17, "asymmetry": 0.0, "isotope": "45Sc", "quadrupole_coupling_size_MHz": 0.918, "highest_NQR_line_MHz": 0.197}, "Sc2": {"Vzz_1e21_V_per_m2": -0.45, "asymmetry": 0.0, "isotope": "45Sc", "quadrupole_coupling_size_MHz": 2.39, "highest_NQR_line_MHz": 0.512}, "Ru1": {"Vzz_1e21_V_per_m2": 1.02, "asymmetry": 0.0, "isotope": "101Ru", "quadrupole_coupling_size_MHz": 11.4, "highest_NQR_line_MHz": 3.41}, "Ru2": {"Vzz_1e21_V_per_m2": 0.55, "asymmetry": 0.0, "isotope": "101Ru", "quadrupole_coupling_size_MHz": 6.1, "highest_NQR_line_MHz": 1.83}, "Ru3": {"Vzz_1e21_V_per_m2": 1.82, "asymmetry": 0.0, "isotope": "101Ru", "quadrupole_coupling_size_MHz": 20.3, "highest_NQR_line_MHz": 6.08}, "Al": {"Vzz_1e21_V_per_m2": -0.65, "asymmetry": 0.0, "Vzz_axis": "along c", "isotope": "27Al", "quadrupole_coupling_size_MHz": 2.32, "highest_NQR_line_MHz": 0.696}}}, "structure": {"cell": {"a": 3.164, "c": 15.685}, "sites": [["Sc", "2g", 0, 0, 0.1025], ["Sc", "2g", 0, 0, 0.3076], ["Ru", "1c", 0.5, 0.5, 0], ["Ru", "2h", 0.5, 0.5, 0.2051], ["Ru", "2h", 0.5, 0.5, 0.4112], ["Al", "1b", 0, 0, 0.5]], "relaxed_in": "r²SCAN", "starting_structure": "a calculated one from the Alexandria database"}, "ground_state": {"method": "r²SCAN", "program": "dft", "energy_above_hull_meV_per_atom": 18, "magnetic_order": "ferromagnetic", "kind_of_order_is_decided_in_this_method": false}, "notes_on_the_results": {"notes": ["By Löwdin's projections, Al's p orbital along the axis of Vzz holds 0.78 electrons, and the two across it 0.72 each on average. These counts move charge from anions to cations, so they compare only between sites with like neighbours, and to about 0.03 electron. In our tests an imbalance of under 0.2 electron followed the gradient poorly.", "At Sc1, Sc2, Ru1, Ru2 and Ru3, a coarser mesh of k-points may change the gradient by up to a quarter, or by 0.04 × 10²¹ V/m² where it is small.", "The remaining notes are on the crystal's structure and ground state.", "The magnetic order is undecided, since the lowest states are too close to rank with confidence. DFT often gives a metal weak moments that the real one lacks, so this one's may not be real."]}, "run_times": {"this_property": ["r²SCAN single point with electric field gradients, 2 runs (10 atoms, spin-polarised): 35 s (1,176 k-points) and 81 s (2,592 k-points) on 16 vCPUs (AMD EPYC).", "r²SCAN single point (10 atoms, 576 k-points, spin-polarised): 25 s on 16 vCPUs (AMD EPYC).", "Together these used 38 vCPU-minutes."]}}